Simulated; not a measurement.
{"property": "adsorption energy", "adsorbate": "ZnEt2", "adsorbate_name": "diethylzinc", "adsorbate_formula": "C4H10Zn", "surface": "bare monoclinic ZrO₂(-111)", "series": ["Adsorption of ZnEt2 on bare oxides, changing the oxide", "Adsorption of ZnEt2 on monoclinic ZrO₂(-111), changing how the surface is ended"], "definition": "The energy of the slab with one adsorbate, less those of the relaxed clean slab and the free adsorbate, so that a negative one means binding. It has no zero-point, thermal or spin–orbit term.", "method": "Plane-wave PAW DFT, with a dipole correction and Gaussian smearing of 0.01 eV, extrapolated to none. r²SCAN+rVV10 relaxed the slabs at a cutoff of 570 eV with the Γ point. rev-vdW-DF2, RPBE-D3, HSE06-D3 and ωB97M-V are self-consistent single points on those structures, at 510 eV (570 for ωB97M-V). D3 is the dftd3 library's, with zero damping for RPBE and Becke–Johnson damping for HSE06. The free adsorbate is in a box, at Γ, relaxed from a conformer that the learned potential OrbMol chose. The DFT code's cutoffs are the middle of a smooth edge, and its single points have its search for lower electronic states. The slab's runs have no spin, and that with the adsorbate was tested for a magnetic state.", "slab": "The slab was cut from the bulk crystal, with 3 trilayers, of which the lowest is held. Its back is bare and relaxed. Its cell has 72 O and 36 Zr, and one adsorbate on one side, which is 0.75 per nm².", "search": "The learned potential PET-MAD with D3 and another learned potential proposed poses from 240 starts and 48 further moves. DFT took a few steps in 10 trials, and went on to relax 4. The search was for the whole molecule, and didn't look for its reactions, whose products may lie much lower. Starts were put in contact, so a barrier may lie between the gas and a structure here.", "known_errors": "Against 25 measured energies of small molecules on bare MgO, TiO₂ and ZnO, r²SCAN+rVV10 passed our check. It missed them by 0.12 eV on average (20% of their mean), always binding too strongly, and changes between like cases by 0.08 eV (23%). The other methods' errors in the energies were 9% in rev-vdW-DF2, 17% in RPBE-D3, 24% in HSE06-D3 and 19% in ωB97M-V. None of those adsorbates had Zn, so this case counts as unchecked. In 76 adsorptions of molecules on silicon and, less often, its oxide and nitride, mostly weak ones, the mean differences from our values corrected to CCSD(T) were 8% (0.05 eV) for r²SCAN+rVV10, 10% for rev-vdW-DF2, 12% for ωB97M-V, 15% for RPBE-D3 and 17% for HSE06-D3. In 70 random cases, two searches that were at least as thorough as this one differed by over 0.05 eV in five (by up to 1.2 eV, or about 50%), and in a sixth only one of them found a minimum with the molecule whole. So a lower structure is missed in a few per cent or more. In 25 cases, 1.3 to 2 times the area moved the energy by 0.02 eV on average (1%), and 0.19 at most. In 27 cases on nine crystalline faces, a slab half as thick again moved it by 0.01 eV on average (1%) and 0.08 at most, but on rutile TiO₂(110) the thickness moved it by up to 0.3 eV (12%).", "adsorption_energy_eV": {"r²SCAN+rVV10": -1.59, "rev-vdW-DF2": -1.09, "RPBE-D3": -0.97, "HSE06-D3": -1.67, "ωB97M-V": -1.62}, "agreement": "The 5 functionals agree on the sign. They span 0.70 eV, or 44% of r²SCAN+rVV10's value.", "log10_of_the_desorption_rate_per_s": {"about": "Only an estimate, which takes the binding energy for the barrier. Its prefactor of 1e16 per second is assumed, and could be off by two or three powers of ten. Each 0.1 eV of error in the energy is about another, and r²SCAN+rVV10 mostly binds too strongly, so the true rate is probably higher, and may lie outside the range. A reaction may come first.", "150 °C": {"r²SCAN+rVV10": -3, "range_over_the_functionals": [-4, 4]}, "300 °C": {"r²SCAN+rVV10": 2, "range_over_the_functionals": [1, 7]}}, "in_r²SCAN+rVV10": {"geometry": {"about": "A bond here is a distance within 0.4 Å of the sum of two covalent radii, or 0.3 Å with H.", "binding": "Its Zn is bonded to 2 O of the surface; 1 of its C is bonded to 1 Zr of the surface.", "bonds_to_the_surface": {"adsorbate Zn (which had bonds to 2 C) to surface O (which had bonds to 2 Zr)": {"ang": [2.09], "bond_index_ICOBI": [0.11]}, "adsorbate C (which had bonds to 1 C, 2 H and 1 Zn) to surface Zr (which had bonds to 6 O)": {"ang": [2.82], "bond_index_ICOBI": [0.21]}, "adsorbate Zn (which had bonds to 2 C) to surface O (which had bonds to 3 Zr)": {"ang": [2.24], "bond_index_ICOBI": [0.06]}}, "height_of_its_lowest_Zn_over_the_outermost_O_ang": 1.25, "its_most_changed_bonds_free_and_adsorbed_ang": {"Zn–C": [[1.93, 2.028], [1.93, 1.985]], "C–H": [[1.092, 1.103], [1.092, 1.102], [1.096, 1.102], [1.096, 1.101]]}, "angles_free_and_adsorbed_deg": {"at its bonded Zn": [[179.8], [145.7]]}, "largest_move_in_the_slab_but_for_H_ang": {"O": 0.24}, "shortest_distance_to_its_periodic_images_ang": 5.17}, "parts_of_the_energy_eV": {"straining_the_slab": 0.28, "straining_the_adsorbate": 0.5, "between_its_periodic_images_without_the_slab": 0.0, "joining_the_two_in_those_shapes": -2.37}, "rVV10's_term_within_the_whole_eV": -0.59, "bader_charges_e": {"net_on_the_adsorbate's_atoms": 0.0, "at_its_closest_bonds_before_and_after": {"surface O (which had bonds to 2 Zr)": [-1.21, -1.27], "adsorbate C (which had bonds to 1 C, 2 H and 1 Zn)": [-0.31, -0.39], "surface Zr (which had bonds to 6 O)": [2.65, 2.65], "adsorbate Zn (which had bonds to 2 C)": [0.78, 0.96]}}, "dipole_of_the_free_adsorbate_debye": 0.04, "shift_of_the_vacuum_level_on_adsorption_eV": -0.22, "other_relaxed_structures": [{"binding": "Its Zn is bonded to 2 O of the surface; 1 of its C is bonded to 1 Zr of the surface.", "closest_bonds": ["adsorbate Zn (which had bonds to 2 C) to surface O (which had bonds to 2 Zr), 2.08 Å", "adsorbate C (which had bonds to 1 C, 2 H and 1 Zn) to surface Zr (which had bonds to 6 O), 2.74 Å"], "energy_from_the_same_zero_eV": -1.48}, {"binding": "Its Zn is bonded to 1 O of the surface.", "closest_bonds": ["adsorbate Zn (which had bonds to 2 C) to surface O (which had bonds to 2 Zr), 2.09 Å"], "energy_from_the_same_zero_eV": -1.29}], "structure": {"about": "In Å, from the slab's nearest atom, with z along the outward normal.", "cell_ang": [[11.97, 0.0, 0.0], [-4.981, 11.115, 0.0], [0.0, 0.0, 33.0]], "adsorbate": ["Zn -1.44 -0.87 1.25", "C -3.84 0.87 1.77", "C -2.31 0.87 1.84", "H -4.30 1.72 2.29", "H -4.21 0.96 0.74", "H -4.26 -0.05 2.18", "H -2.00 0.82 2.89", "H -1.93 1.85 1.54", "C 0.40 -3.18 1.70", "C -1.07 -2.76 1.72", "H 0.95 -2.75 2.54", "H 0.55 -4.26 1.74", "H 0.93 -2.79 0.81", "H -1.67 -3.53 1.21", "H -1.45 -2.85 2.74"], "nearest_atoms_of_the_slab": ["O 0.00 0.00 0.00", "O -2.71 -0.95 -0.59", "O -2.68 2.97 -0.49", "Zr -2.15 -2.98 -1.14", "O -0.15 -2.37 -1.37", "Zr -1.53 1.08 -0.86", "O -0.89 -4.73 -0.92", "O -3.36 -4.54 -0.45", "O -5.79 1.34 -1.28", "Zr -4.63 -0.49 -1.42", "Zr 1.01 -4.18 -1.43", "O -3.38 1.10 -2.11", "O 2.92 -4.59 -0.56", "Zr -4.56 3.01 -1.45", "O -0.21 2.70 -0.84", "Zr 1.11 -0.73 -1.50", "O 2.97 -0.80 -0.46", "O 2.26 -2.61 -2.15", "O -5.66 3.80 -0.01", "O -6.53 -0.99 -0.86", "Zr -2.20 -6.41 -0.91", "Zr 4.13 -2.69 -0.90", "Zr -1.48 4.50 -1.17"]}}, "orbital_levels_from_the_vacuum_eV": {"about": "A thin slab's edges differ from a thick crystal's, and may be those of either face. An empty level within 1.2 eV of the vacuum is left out.", "r²SCAN+rVV10": {"clean_slab_over_the_whole_zone": {"highest_filled": -6.85, "lowest_empty": -2.74}, "free_adsorbate": {"highest_filled": -5.64}, "with_the_adsorbate_on_the_mesh": {"highest_filled": -5.73, "lowest_empty": -2.51, "shares_of_those_on_the_adsorbate": [0.81, 0.01]}}, "HSE06": {"clean_slab_over_the_whole_zone": {"highest_filled": -7.54, "lowest_empty": -2.34}, "free_adsorbate": {"highest_filled": -6.17}, "with_the_adsorbate_on_the_mesh": {"highest_filled": -6.29, "lowest_empty": -2.14, "shares_of_those_on_the_adsorbate": [0.84, 0.01]}}}, "runs_below": "They are those on the slab with its adsorbate, and any that ran out of memory. The references' had like inputs, and are left out with their warnings. The first steps were stopped after six on purpose, which the DFT code can call a failure.", "run_times": ["run in the DFT code that needed more memory, 4 runs: 34 to 343 s each on 8 vCPUs (AMD EPYC).", "relaxations with a learned potential, and not DFT (123 atoms): 36 s on one shared H100.", "search for poses with the learned potential PET-MAD-S 1.6.0 and D3 (123 atoms): 1,805 s on 16 vCPUs (AMD EPYC).", "r²SCAN+rVV10 first steps from several poses in the DFT code, 3 runs (123 atoms): 284 to 771 s each on 8 vCPUs (AMD EPYC).", "r²SCAN+rVV10 relaxation, 4 runs (123 atoms): 55 to 455 s each on 8 vCPUs (AMD EPYC).", "r²SCAN+rVV10 single point, 3 runs (123 atoms): 154 to 244 s each on 16 vCPUs (AMD EPYC).", "rev-vdW-DF2 and RPBE single points (123 atoms): 73 s on 8 vCPUs (AMD EPYC).", "HSE06 single point (123 atoms): 21 s on one H200.", "ωB97M-V single point (123 atoms): 31 s on one H200."]}